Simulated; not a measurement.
{"formula": "Re4Si7", "space_group": "Cm", "property": "relaxed structure and ground state", "method": {"name": "r²SCAN", "program": "VASP 6.6.1", "in_general": "The crystal is relaxed with density functional theory in VASP, a plane-wave PAW code, using r²SCAN, a meta-GGA functional, with spin. DFT starts from a learned potential's guess (PET-MAD or PET-OMat) where that lies near the starting structure, and from the starting structure too where the guess goes far. A few collinear magnetic orders are tried wherever a moment survives, and the relaxation keeps the starting symmetry unless such an order lowers it. All this is at 0 K, for perfectly ordered crystals, without zero-point energy, spin–orbit coupling, a Hubbard U or long-range dispersion forces. VASP gives the energies, forces and stresses, and our own optimiser moves the atoms and the cell, with the stress corrected for the finite cutoff.", "caveats": ["The semiconductor called ReSi₂ lacks an eighth of that Si. This is Re₄Si₇, with those vacancies ordered."]}, "values": {"volume_Å3_per_atom": 13.67, "density_g_per_cm3": 10.4, "formation_energy_eV_per_atom": -0.414, "cohesive_energy_eV_per_atom": 6.07, "band_gap_eV": 0.0, "magnetic_order": "none"}, "structure": {"cell": {"a": 23.144, "b": 3.141, "c": 8.282, "beta": 92.84}, "sites": [["Re", "2a", 0, 0, 0], ["Re", "2a", 0.1161, 0, 0.8586], ["Re", "2a", 0.2456, 0, 0.7395], ["Re", "2a", 0.3711, 0, 0.6078], ["Re", "2a", 0.4973, 0, 0.4774], ["Re", "2a", 0.6223, 0, 0.3677], ["Re", "2a", 0.7462, 0, 0.2566], ["Re", "2a", 0.8706, 0, 0.1137], ["Si", "2a", 0.0382, 0, 0.2838], ["Si", "2a", 0.0774, 0, 0.5743], ["Si", "2a", 0.1728, 0, 0.1296], ["Si", "2a", 0.2035, 0, 0.4496], ["Si", "2a", 0.3287, 0, 0.3126], ["Si", "2a", 0.3415, 0, 0.8925], ["Si", "2a", 0.4528, 0, 0.1853], ["Si", "2a", 0.53, 0, 0.7793], ["Si", "2a", 0.5823, 0, 0.0718], ["Si", "2a", 0.6635, 0, 0.6762], ["Si", "2a", 0.7598, 0, 0.9702], ["Si", "2a", 0.7896, 0, 0.5454], ["Si", "2a", 0.9157, 0, 0.4162], ["Si", "2a", 0.9227, 0, 0.797]], "relaxed_in": "r²SCAN", "starting_structure": "a calculated one from the Materials Project", "before_relaxation": {"space_group": "Cm", "cell": {"a": 23.299, "b": 3.159, "c": 8.344, "beta": 92.85}, "sites": [["Re", "2a", 0, 0, 0], ["Re", "2a", 0.1162, 0, 0.8603], ["Re", "2a", 0.2461, 0, 0.7404], ["Re", "2a", 0.3714, 0, 0.6063], ["Re", "2a", 0.4967, 0, 0.479], ["Re", "2a", 0.6219, 0, 0.3702], ["Re", "2a", 0.746, 0, 0.2569], ["Re", "2a", 0.8705, 0, 0.114], ["Si", "2a", 0.0378, 0, 0.2848], ["Si", "2a", 0.0777, 0, 0.5751], ["Si", "2a", 0.1742, 0, 0.1253], ["Si", "2a", 0.2032, 0, 0.4507], ["Si", "2a", 0.3285, 0, 0.3119], ["Si", "2a", 0.3433, 0, 0.8905], ["Si", "2a", 0.4525, 0, 0.1844], ["Si", "2a", 0.5306, 0, 0.7798], ["Si", "2a", 0.5824, 0, 0.0745], ["Si", "2a", 0.6639, 0, 0.6784], ["Si", "2a", 0.7619, 0, 0.9712], ["Si", "2a", 0.7896, 0, 0.5455], ["Si", "2a", 0.9153, 0, 0.4139], ["Si", "2a", 0.9261, 0, 0.7871]]}}, "notes_on_the_results": {"notes": ["Relaxed Re₄Si₇: space group Cm, 22 atoms in the primitive cell, 13.67 Å³ per atom, 10.40 g/cm³", "Neighbours: Re1, Re3, Re4 and Re5 have 8 Si at 2.39 to 2.59 Å and 4 Re at 2.98 to 3.20 Å. Re2 has 8 Si at 2.47 to 2.60 Å and 4 Re (1 at 2.98, 2 at 3.14 and 1 at 3.20 Å). Re6 has 10 Si at 2.52 to 2.82 Å and 4 Re (1 at 3.05, 1 at 3.08 and 2 at 3.14 Å). Re7 has 8 Si at 2.41 to 2.55 Å and 4 Re (1 at 3.05, 2 at 3.14 and 1 at 3.17 Å). Re8 has 9 Si at 2.48 to 2.94 Å and 4 Re (2 at 3.14, 1 at 3.17 and 1 at 3.18 Å). Si1, Si4 and Si9 have 5 Re at 2.47 to 2.58 Å and 5 Si at 2.53 to 2.71 Å. Si2 has 5 Re (1 at 2.48, 2 at 2.53 and 2 at 2.58 Å) and 5 Si (1 at 2.53, 2 at 2.60 and 2 at 2.64 Å). Si3 has 5 Re (2 at 2.51, 1 at 2.54 and 2 at 2.82 Å) and 5 Si (2 at 2.64, 1 at 2.71 and 2 at 2.92 Å). Si5, Si7, Si10, Si12 and Si13 have 5 Re at 2.47 to 2.68 Å and 4 Si at 2.62 to 2.68 Å. Si6 has 4 Re (2 at 2.48, 1 at 2.49 and 1 at 2.50 Å) and 4 Si (2 at 2.56 and 2 at 2.60 Å). Si8 has 5 Re (2 at 2.53, 1 at 2.58 and 2 at 2.60 Å) and 5 Si (2 at 2.60, 1 at 2.65 and 2 at 2.95 Å). Si11 has 4 Re (1 at 2.41, 2 at 2.48 and 1 at 2.77 Å) and 4 Si (2 at 2.56 and 2 at 2.92 Å). Si14 has 4 Re (1 at 2.39, 2 at 2.48 and 1 at 2.94 Å) and 4 Si (2 at 2.60 and 2 at 2.95 Å).", "Formation energy: −0.414 eV per atom, from hcp Re (space group P6_3/mmc) and Si (space group Fd-3m).", "Magnetism: no moments. No lower state came from starting with parallel spins.", "Band gap (r²SCAN): none, as the valence and conduction bands overlap, by at least 0.03 eV. The density of states at the Fermi level, averaged over about 0.1 eV, is under 0.02 per eV per atom."]}, "run_times": {"this_calculation": ["The learned potential PET-MAD, first guess at the structure, which DFT may not use (22 atoms): 14 s on 4 vCPUs (AMD EPYC).", "VASP, r²SCAN single point, 2 runs (22 atoms, light settings): 4.8 min (24 k-points, spin-polarised) and 5.5 min (80 k-points) on 4 vCPUs (AMD EPYC).", "VASP, r²SCAN single point, 2 runs (22 atoms): 5.0 min (225 k-points) and 6.9 min (80 k-points, spin-polarised, light settings) on 16 vCPUs.", "The learned potential PET-OMat, finite-difference Hessian to precondition DFT's relaxation, 2 runs (22 atoms): 13 to 14 s each on 4 vCPUs (AMD EPYC).", "VASP, r²SCAN relaxation, 2 runs (22 atoms): 6.0 min (40 k-points, 3 steps) and 6.2 min (60 k-points, 2 steps) on 16 vCPUs (Intel Xeon).", "VASP, r²SCAN single point with band energies (22 atoms, 225 k-points, bands at 576 k-points): 24 min on 16 vCPUs (Intel Xeon).", "Together these used 14 vCPU-hours."]}}